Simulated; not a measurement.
{"formula": "Li2CuAs", "space_group": "P6_3/mmc", "property": "Seebeck coefficient against doping and temperature", "of": {"carriers": "holes"}, "method": {"name": "Boltzmann equation at a constant relaxation time, on HSE06's bands with spin–orbit coupling, as our own script fitted them to its levels and r²SCAN's", "program": "The DFT code and BoltzTraP2 26.3.1", "known_error": "In our tests on five undoped semimetals at 300 K, it had the wrong sign in two, and missed the measured coefficients by 8 to 79 μV/K, while it gave another, Fe₂VAl, a false gap of about 1 eV. In later tests with the DFT code on ScAs and WSi₂, whose bands overlap by over 1 eV, it had the right signs, and missed their small coefficients by up to 7 μV/K. Our only test on a doped crystal whose bands overlap by over 0.1 eV in r²SCAN was Cu₃SbSe₄, which is really a semiconductor, and there it missed measured coefficients by up to 370 μV/K."}, "notes": ["BoltzTraP2 interpolated the bands from 529 k-points that symmetry leaves distinct, and misses further points near the edges by about 3 meV.", "Each mass is that of one parabolic band with as many holes and the same conductivity or Seebeck coefficient. Those are of the holes alone, and count the undoped crystal's own among them.", "The values without an axis are for grains of all orientations side by side.", "While one sign of carrier conducts, the coefficient depends on how the relaxation time changes with energy, and not on its length. The second set of values has scattering in proportion to the density of states, which in doped crystals missed measurements by more, nearly always falling short, and sometimes had the wrong sign. Among undoped semimetals it had the measured sign in CoSi, NbP, NbAs, TaAs and ScAs, but on r²SCAN's bands not in Fe₂VAl.", "Doping only moves the Fermi level in the static crystal's bands, which is crude at 10²¹ per cm³. Phonon drag and polarons are left out, and whether the crystal can be so doped or so heated isn't calculated."], "caution": "Some of these results are doubtful; see the notes after them.", "structure": {"cell": {"a": 4.153, "c": 7.927}, "sites": [["Li", "4f", "1/3", "2/3", 0.5861], ["Cu", "2b", 0, 0, 0.25], ["As", "2c", "1/3", "2/3", 0.25]], "relaxed_in": "r²SCAN", "starting_structure": "a calculated one from the Materials Project"}, "values": {"net_doping_per_cm3": [1e+18, 1e+19, 1e+20, 1e+21], "seebeck_coefficient_microvolt_per_K": {"300 K": [29, 30, 34, 23], "600 K": [42, 43, 51, 45], "900 K": [45, 46, 55, 61]}, "seebeck_coefficient_with_scattering_by_density_of_states_microvolt_per_K": {"300 K": [-13, -11, 5, 23], "600 K": [-40, -39, -21, 40], "900 K": [-42, -41, -30, 44]}, "seebeck_coefficient_by_axis_microvolt_per_K": {"a": {"300 K": [43, 43, 46, 25], "600 K": [64, 65, 71, 48], "900 K": [73, 74, 81, 66]}, "c": {"300 K": [-28, -29, -30, -42], "600 K": [-54, -54, -57, -74], "900 K": [-75, -76, -79, -96]}}, "conductivity_over_relaxation_time_1e18_per_ohm_m_s": {"300 K": [40, 41, 45, 100], "600 K": [44, 45, 49, 100], "900 K": [50, 50, 53, 100]}, "conductivity_over_relaxation_time_by_axis_1e18_per_ohm_m_s": {"a": {"300 K": [49, 49, 57, 150], "600 K": [54, 55, 61, 150], "900 K": [61, 61, 67, 150]}, "c": {"300 K": [24, 23, 21, 8.5], "600 K": [25, 25, 23, 9.3], "900 K": [28, 28, 25, 11]}}, "undoped_seebeck_coefficient_microvolt_per_K": {"300 K": 29, "600 K": 42, "900 K": 45}, "undoped_seebeck_coefficient_with_scattering_by_density_of_states_microvolt_per_K": {"300 K": -14, "600 K": -40, "900 K": -42}, "undoped_seebeck_coefficient_by_axis_microvolt_per_K": {"a": {"300 K": 43, "600 K": 64, "900 K": 72}, "c": {"300 K": -28, "600 K": -54, "900 K": -75}}, "undoped_conductivity_over_relaxation_time_1e18_per_ohm_m_s": {"300 K": 40, "600 K": 44, "900 K": 50}, "undoped_conductivity_over_relaxation_time_by_axis_1e18_per_ohm_m_s": {"a": {"300 K": 49, "600 K": 54, "900 K": 61}, "c": {"300 K": 24, "600 K": 25, "900 K": 28}}, "undoped_carriers_of_each_sign_per_cm3": {"300 K": 2.1e+20, "600 K": 2.3e+20, "900 K": 2.6e+20}, "fermi_level_below_the_valence_band_top_eV": {"300 K": [0.1, 0.11, 0.13, 0.32], "600 K": [0.09, 0.1, 0.12, 0.32], "900 K": [0.08, 0.08, 0.11, 0.31]}, "conductivity_mass_in_electron_masses": {"300 K": [0.35, 0.34, 0.34, 0.3], "600 K": [0.33, 0.33, 0.32, 0.31], "900 K": [0.32, 0.32, 0.32, 0.32]}, "seebeck_mass_in_electron_masses": {"300 K": [1.4, 1.4, 1.4, 1.0], "600 K": [1.3, 1.3, 1.3, 1.0], "900 K": [1.2, 1.2, 1.2, 0.96]}, "highest_power_factor_over_relaxation_time_1e10_W_per_m_K2_s": {"300 K": 8.1, "600 K": 23, "900 K": 39}, "doping_at_that_power_factor_per_cm3": {"300 K": 5e+20, "600 K": 6e+20, "900 K": 8e+20}, "seebeck_coefficient_at_that_power_factor_microvolt_per_K": {"300 K": 35, "600 K": 55, "900 K": 65}, "overlap_of_these_bands_eV": 0.46}, "ground_state": {"method": "r²SCAN", "program": "dft", "energy_above_hull_meV_per_atom": 0, "magnetic_order": "none"}, "notes_on_the_results": {"notes": ["The bands are r²SCAN's, corrected by a fit to HSE06's own levels at 52 k-points. Near the edges the fit misses a point that is left out of it by about 8 meV, on average.", "The bands have an overlap of 0.46 eV, against an overlap of 0.70 eV in r²SCAN with spin–orbit coupling. A narrow gap or an overlap can change much with the method, and these results with it.", "Within 0.3 eV of their top, the valence bands have maxima at Γ (one valley), at A (one valley, 0.04 eV lower) and at A (one valley, 0.14 eV lower). Valleys with a barrier of under 15 meV between them count as one.", "If the real crystal has a gap, even HSE06 may leave it too narrow or closed, since the structure was relaxed without one, which can move the bonds that set it.", "The undoped crystal's own electrons and holes change the coefficient by 10 μV/K or more up to 10²⁰ per cm³ at 300 K, up to 10²¹ at 600 K and up to 10²¹ at 900 K, and the second set's often at heavier doping and lower temperature too. Those values hang on the overlap, and on giving electrons and holes the same relaxation time.", "The undoped values hang on the overlap, and the coefficient above all on the assumption that electrons and holes have the same relaxation time. At 300, 600 and 900 K the two sets disagree even in its sign, so the bands alone don't settle it.", "The highest power factor is sought among the dopings of 10¹⁷ to 10²¹ per cm³ that give the coefficient the carriers' own sign, and leave the Fermi level within 0.5 eV of the overlap. At 300, 600 and 900 K its coefficient is under 100 μV/K in size, so the carriers' own conduction of heat would leave a poor thermoelectric.", "The remaining notes are on the crystal's structure and ground state.", "Learned potentials relaxed some other structures of this formula and put them higher, and DFT didn't calculate them, so one may still be lower."]}, "run_times": {"this_property": ["r²SCAN+SOC single point with band energies, 8 runs (8 atoms, 600 k-points): from 11 s (bands at 36 k-points) to 21 s (bands at 118 k-points) on 16 vCPUs (AMD EPYC), summing to 2.1 min.", "Gaussian-process model of a hybrid's correction to the bands, 4 runs: 2 to 3 s each on 4 vCPUs (Intel Xeon), summing to 9 s.", "HSE06+SOC single point with band energies, 3 runs (8 atoms, 75 k-points, light settings): from 75 s (bands at 18 k-points) to 88 s (bands at 12 k-points) on 16 vCPUs (AMD EPYC), summing to 4.1 min.", "BoltzTraP2, band interpolation and Boltzmann transport (8 atoms, 5 bands, 529 irreducible k-points): 27 s on 4 vCPUs (Intel Xeon).", "BoltzTraP2, band interpolation and search for valleys (8 atoms, 5 bands, 529 irreducible k-points): 27 s on 4 vCPUs (Intel Xeon).", "Together these used 1.7 vCPU-hours."]}}